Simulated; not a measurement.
{"formula": "NiPdGaAl", "space_group": "P4mm", "property": "orbital make-up of the electronic states", "method": {"name": "r²SCAN, with Löwdin's projections of the states", "program": "our DFT code", "known_error": "In our tests on 61 crystals, our DFT code and VASP agreed within 0.05 eV on a centre and 1 point on a share nine times in ten, but another choice of orbitals often changes a share by 10 to 60% of itself, and typically moves a centre by 0.1 eV, or by 0.3 for an early metal's d and 0.7 for a metal's p."}, "notes": ["Our DFT code projects the states on free atoms' orbitals, made orthogonal by Löwdin's method, and our own script averages over energy, so counts and shares are approximate.", "A shell's centre is the mean energy of the middle 80% of its filled states, over all its element's atoms, and its marks are the means around their 10% and 90% points. Its count includes its share of the bonds, so a formally empty shell has one too.", "Energies are from the Fermi level, and states are counted down to −12 eV, or −17 for Ga 4s, Ga 4p and Al 3p. A shell may have gaps between its marks, so its centre is a mean and needn't be a level. Weight in a distant band can pull a mark far out, and the centre too.", "Densities of states are of both spins, and are converged to about 5%, except beside narrow peaks and in dips. Those at the Fermi level are averaged over about 0.1 eV, so beside a steep edge they take in its tail.", "The rest of the states lies in shells that aren't named, such as most elements' outer s, or in no orbital, as between the atoms. Most metals' empty p shells aren't projected on, so their neighbours' counts and shares take in part of that weight."], "values": {"filled_shells": {"Ni 3d": {"electrons_per_atom": 8.9, "centre_eV": -2.25, "lower_mark_eV": -3.9, "upper_mark_eV": -0.9}, "Pd 4d": {"electrons_per_atom": 9.3, "centre_eV": -4.0, "lower_mark_eV": -6.0, "upper_mark_eV": -2.1}, "Ga 4s": {"electrons_per_atom": 1.0, "centre_eV": -7.87, "lower_mark_eV": -10.7, "upper_mark_eV": -3.6}, "Ga 4p": {"electrons_per_atom": 2.3, "centre_eV": -4.55, "lower_mark_eV": -8.8, "upper_mark_eV": -1.0}, "Al 3p": {"electrons_per_atom": 2.3, "centre_eV": -4.55, "lower_mark_eV": -8.5, "upper_mark_eV": -1.0}}, "states_at_the_fermi_level_per_eV_per_atom": 0.34, "mean_states_per_eV_per_atom_in_ranges_from_the_fermi_level": {"−1.5 to 0 eV": 0.45, "−0.3 to 0 eV": 0.4, "0 to 0.3 eV": 0.33, "0 to 1.5 eV": 0.25}, "shares_at_the_fermi_level_percent": {"Ni 3d": 33, "Ga 4p": 19, "Al 3p": 18, "Pd 4d": 16, "Ga 4s": 4, "the rest": 11}, "states_at_the_fermi_level_per_eV_per_atom_of_its_element": {"Ni 3d": 0.44, "Pd 4d": 0.21, "Ga 4s": 0.057, "Ga 4p": 0.26, "Al 3p": 0.24}}, "structure": {"cell": {"a": 2.945, "c": 6.029}, "sites": [["Ni", "1a", 0, 0, 0], ["Pd", "1a", 0, 0, 0.4948], ["Ga", "1b", 0.5, 0.5, 0.7732], ["Al", "1b", 0.5, 0.5, 0.2305]], "relaxed_in": "r²SCAN", "starting_structure": "a calculated one from the Alexandria database"}, "ground_state": {"method": "r²SCAN", "program": "our DFT code", "energy_above_hull_meV_per_atom": 50, "magnetic_order": "none"}, "notes_on_the_results": {"notes": ["Within 1.5 eV of the Fermi level the density of states, per eV and atom and averaged over about 0.1 eV, is highest (0.86) at −0.75 eV. It stays above half of that from −0.97 to −0.23 eV. Within 1.5 eV of the Fermi level it is lowest (0.19) at −1.20 eV."]}, "run_times": {"this_property": ["Our DFT code, r²SCAN single point with density of states (4 atoms, 864 k-points, 5,324-point k-mesh for the density of states): 37 s on 4 vCPUs (AMD EPYC)."]}}